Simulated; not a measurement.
{"material": "Fm-3m ErSb(100) on Pm-3m ZrRu(100)", "family": "joints between two conductors", "design": {"substrate": "ZrRu", "film": "ErSb", "fit": 1}, "method": "One abrupt interface between two stoichiometric slabs in vacuum, at 0 K, with the film strained to the substrate. Indices are on the axes of each space group's standard setting. Each crystal was relaxed beforehand in r²SCAN+rVV10 in VASP. The learned potential PET-MAD ranked its faces and endings, and with D3 chose the arrangement, and but for magnetic metals and some other magnets set the film's thinning and inner displacements and each slab's far face, which DFT holds as they are. r²SCAN+rVV10 in our DFT code (PAW, 480 eV, dipole correction) relaxed up to 6 Å on each side of the interface, and the same atoms of each slab alone, for up to three pairs of endings. The values are those of the pair with the highest work of separation less the cost of its two cuts, which is the potential's less what the bare slabs gain in DFT.", "check_against_measurements": {"summary": "The works were compared with published values for 30 pairs. The 6 pairs of solid elements, whose values rest on estimated surface energies, were 0.27 J/m² off (root mean square), but the 24 of a metal on a carbide, nitride or boride, mostly measured as liquid drops and then raised by 28% (the median by which the solid metals' calculated surface energies exceed their liquids' measured surface tensions), were 1.3 J/m² too high on average, and their differences hardly beat predicting none (1.15 against 1.26 J/m²). The work functions of 41 faces, nearly all of elements, were 0.31 eV off, and 0.11 eV too low on average. Works between other compounds, and the distance, are unchecked. About a fifth of the library was added after this comparison: most of its magnets, ordered alloys and semimetals, every crystal of over 24 atoms, and those with Pr, Nd or a noble gas.", "properties": {"work of separation": {"bar": "missed, with an error in a change of 1.18 J/m², against a bar of 0.45 and 1.44 for predicting no change", "least_change_taken_as_resolved": "1.45 J/m²"}, "contact potential": {"bar": "missed, with an error in a change of 0.41 eV, against a bar of 0.30 and 0.82 for predicting no change", "least_change_taken_as_resolved": "0.45 eV"}}}, "known_limit": "Where our DFT code holds a lanthanide's 4f shell in the core, it uses pslibrary's PAW files with an added f projector. That projector was set by agreement with VASP, so a repeat in VASP isn't wholly independent.", "warnings": ["The 4f electrons of Er are held in the core, as for a trivalent atom, by pslibrary's PAW files with an added f projector that was set by agreement with VASP.", "Nothing tests how far the two crystals would react in time, or whether this interface could be grown. Other faces, endings or oxygen contents can give very different values."], "caution": "Some of these results are doubtful; see the notes after them.", "substrate": {"formula": "ZrRu", "space_group": "Pm-3m", "lattice_lengths_A": [3.254, 3.254, 3.254], "face": "(100)", "cells_in_the_ending": 1, "outer_planes_before_relaxing": "Ru, Zr at 1.6 Å", "on_the_relaxed_bare_face": "each element's outermost atom lies at a depth of 0.0 Å for Ru and 1.3 Å for Zr", "bare_work_function_eV": 3.98}, "film": {"formula": "ErSb", "space_group": "Fm-3m", "lattice_lengths_A": [6.12, 6.12, 6.12], "face": "(100)", "cells_in_the_ending": 1, "outer_planes_before_relaxing": "ErSb, ErSb at 3.1 Å", "on_the_relaxed_bare_face": "each element's outermost atom lies at a depth of 0.0 Å for Sb and 0.2 Å for Er", "note": "The lattice lengths are the unstrained crystal's, and the bare levels the strained film's.", "bare_work_function_eV": 4.13}, "fit": "5 cells of ErSb(100) on 9 of ZrRu(100), with [031] along [010], in 95.3 Å² and 112 atoms; the film is strained by +0.9% and +0.9% in the plane and +0.0% along its normal", "values": {"work_of_separation_J_per_m2": 2.87, "shortest_distance_across_A": 2.6, "contact_potential_eV": 0.15}, "standard_errors": {}, "definitions": {"work_of_separation_J_per_m2": "The energy to part the interface into two relaxed slabs, with the film still strained.", "shortest_distance_across_A": "The shortest distance between an atom of the substrate and one of the film.", "contact_potential_eV": "The film's work function less the substrate's, on the bare faces that join."}, "search": ["the learned potential PET-MAD, with D3's dispersion, relaxed 32 placings of 2 pairs of endings, and has a work of separation of 2.91 J/m² for this one", "ZrRu ends, before relaxing and in one cell of its face, in Ru, Zr at 1.6 Å", "ErSb ends, before relaxing and in one cell of its face, in ErSb, ErSb at 3.1 Å", "the potential has no spin, and was given Y in place of Er"], "other_endings": ["in the same DFT with ZrRu ending in Zr, Ru at 1.6 Å, which ranks 0.76 J/m² behind: contact potential −0.08 eV and work of separation 2.10 J/m², with a bare work function of 4.21 eV for ZrRu and Sb–Zr nearest across (its joined cell's furthest atom, of Zr, moved 0.53 Å)"], "bonding": "shortest distance across 2.60 Å (Sb–Ru, the film's atom first); contacts within 1.17 times their covalent radii and 0.7 Å of both atoms' shortest: Sb–Ru 14.7 per nm² at 2.60–3.00 Å, Er–Ru 14.7 per nm² at 2.68–3.19 Å, Sb–Zr 2.1 per nm² at 3.21 Å, Er–Zr 2.1 per nm² at 3.43 Å", "structure": {"cell_A": [[9.762, 0.0, 0.0], [0.0, 9.762, 0.0], [0.0, 0.0, 35.84]], "symbols": "Zr Ru Zr Ru Zr Ru Zr Ru Zr Ru Zr Ru Zr Ru Zr Ru Zr Ru Zr Ru Zr Ru Zr Ru Zr Ru Zr Ru Zr Ru Zr Ru Zr Ru Zr Ru Zr Ru Zr Ru Zr Ru Zr Ru Zr Ru Zr Ru Zr Ru Zr Ru Zr Ru Zr Ru Zr Ru Zr Ru Zr Ru Zr Ru Zr Ru Zr Ru Zr Ru Zr Ru Er Sb Er Sb Er Sb Er Sb Er Sb Er Sb Er Sb Er Sb Er Sb Er Sb Er Sb Er Sb Er Sb Er Sb Er Sb Er Sb Er Sb Er Sb Er Sb Er Sb", "substrate_atoms": 72, "positions_from_the_learned_potential_A": [[9.76, 0.0, 6.53], [1.63, 1.63, 8.09], [0.0, 0.0, 9.78], [1.63, 1.63, 11.4], [0.0, 0.0, 13.07], [1.6, 1.65, 14.62], [9.76, 0.01, 16.39], [1.6, 1.68, 17.72], [9.76, 3.26, 6.53], [1.63, 4.88, 8.09], [0.0, 3.26, 9.78], [1.63, 4.88, 11.4], [9.76, 3.26, 13.08], [1.62, 4.9, 14.66], [9.71, 3.25, 16.42], [1.64, 5.0, 17.88], [9.76, 6.51, 6.53], [1.63, 8.13, 8.09], [0.0, 6.51, 9.78], [1.63, 8.14, 11.4], [0.01, 6.51, 13.08], [1.63, 8.15, 14.65], [0.04, 6.52, 16.42], [1.84, 8.28, 17.84], [3.25, 0.0, 6.53], [4.88, 1.63, 8.09], [3.26, 0.0, 9.78], [4.88, 1.63, 11.4], [3.25, 0.01, 13.04], [4.86, 1.62, 14.61], [3.26, 0.04, 16.31], [4.82, 1.72, 17.74], [3.25, 3.26, 6.53], [4.88, 4.88, 8.09], [3.26, 3.26, 9.78], [4.88, 4.88, 11.4], [3.24, 3.26, 13.05], [4.88, 4.88, 14.63], [3.2, 3.3, 16.31], [4.87, 4.89, 17.87], [3.25, 6.51, 6.53], [4.88, 8.13, 8.09], [3.26, 6.51, 9.78], [4.88, 8.14, 11.4], [3.26, 6.52, 13.04], [4.9, 8.14, 14.61], [3.29, 6.55, 16.31], [4.93, 8.05, 17.74], [6.51, 0.0, 6.53], [8.13, 1.63, 8.09], [6.51, 0.0, 9.78], [8.14, 1.63, 11.4], [6.51, 9.76, 13.04], [8.12, 1.61, 14.65], [6.5, 9.72, 16.32], [7.91, 1.49, 17.83], [6.51, 3.26, 6.53], [8.13, 4.88, 8.09], [6.51, 3.26, 9.78], [8.14, 4.88, 11.4], [6.5, 3.25, 13.04], [8.13, 4.87, 14.66], [6.46, 3.22, 16.31], [8.11, 4.77, 17.89], [6.51, 6.51, 6.53], [8.13, 8.13, 8.09], [6.51, 6.51, 9.78], [8.14, 8.14, 11.4], [6.52, 6.51, 13.04], [8.15, 8.12, 14.63], [6.55, 6.47, 16.31], [8.15, 8.09, 17.73], [7.79, 8.8, 29.05], [8.77, 1.97, 29.31], [8.77, 1.96, 26.14], [7.8, 8.8, 26.06], [7.77, 8.83, 23.04], [8.78, 1.99, 23.12], [9.19, 2.09, 20.13], [7.75, 9.26, 20.01], [9.75, 4.89, 29.05], [0.96, 7.82, 29.31], [0.96, 7.82, 26.14], [9.75, 4.89, 26.06], [9.75, 4.9, 23.04], [0.96, 7.81, 23.12], [0.53, 7.71, 20.12], [9.76, 4.9, 20.01], [3.89, 6.85, 29.05], [4.87, 0.01, 29.31], [4.87, 0.01, 26.14], [3.89, 6.85, 26.06], [3.87, 6.82, 22.96], [4.87, 0.02, 23.05], [4.85, 0.0, 19.94], [3.49, 6.67, 19.51], [5.84, 2.94, 29.05], [6.82, 5.87, 29.31], [6.82, 5.87, 26.14], [5.84, 2.94, 26.06], [5.87, 2.97, 22.96], [6.8, 5.9, 22.95], [6.67, 6.33, 19.77], [6.25, 3.11, 19.51], [1.94, 0.99, 29.05], [2.92, 3.92, 29.31], [2.92, 3.92, 26.14], [1.94, 0.99, 26.06], [1.97, 0.96, 23.05], [2.95, 3.9, 22.95], [3.08, 3.46, 19.78], [1.96, 0.54, 20.02]], "relaxed_positions_A": [[9.76, 0.0, 6.53], [1.63, 1.63, 8.09], [0.0, 0.0, 9.78], [1.63, 1.63, 11.4], [-0.0, 0.0, 13.05], [1.61, 1.65, 14.61], [9.76, 0.0, 16.36], [1.63, 1.67, 17.68], [9.76, 3.26, 6.53], [1.63, 4.88, 8.09], [0.0, 3.26, 9.78], [1.63, 4.88, 11.4], [9.76, 3.25, 13.05], [1.62, 4.89, 14.64], [9.71, 3.23, 16.38], [1.62, 4.96, 17.84], [9.76, 6.51, 6.53], [1.63, 8.13, 8.09], [0.0, 6.51, 9.78], [1.63, 8.14, 11.4], [0.0, 6.51, 13.05], [1.63, 8.15, 14.63], [0.04, 6.54, 16.38], [1.86, 8.3, 17.82], [3.25, 0.0, 6.53], [4.88, 1.63, 8.09], [3.26, 0.0, 9.78], [4.88, 1.63, 11.4], [3.25, 0.01, 13.02], [4.87, 1.63, 14.59], [3.28, 0.04, 16.28], [4.84, 1.76, 17.68], [3.25, 3.26, 6.53], [4.88, 4.88, 8.09], [3.26, 3.26, 9.78], [4.88, 4.88, 11.4], [3.25, 3.26, 13.02], [4.88, 4.88, 14.6], [3.22, 3.3, 16.26], [4.88, 4.88, 17.84], [3.25, 6.51, 6.53], [4.88, 8.13, 8.09], [3.26, 6.51, 9.78], [4.88, 8.14, 11.4], [3.25, 6.51, 13.02], [4.89, 8.14, 14.59], [3.27, 6.54, 16.28], [4.92, 8.01, 17.68], [6.51, 0.0, 6.53], [8.13, 1.63, 8.09], [6.51, 0.0, 9.78], [8.14, 1.63, 11.4], [6.51, 9.76, 13.02], [8.13, 1.62, 14.63], [6.48, 9.73, 16.28], [7.9, 1.47, 17.82], [6.51, 3.26, 6.53], [8.13, 4.88, 8.09], [6.51, 3.26, 9.78], [8.14, 4.88, 11.4], [6.51, 3.25, 13.02], [8.14, 4.87, 14.64], [6.49, 3.23, 16.28], [8.14, 4.8, 17.84], [6.51, 6.51, 6.53], [8.13, 8.13, 8.09], [6.51, 6.51, 9.78], [8.14, 8.14, 11.4], [6.51, 6.5, 13.02], [8.15, 8.12, 14.62], [6.54, 6.47, 16.26], [8.12, 8.09, 17.68], [7.8, 8.8, 28.93], [8.78, 1.96, 29.19], [8.78, 1.96, 26.02], [7.8, 8.8, 25.94], [7.77, 8.84, 22.96], [8.8, 1.98, 23.01], [9.28, 2.07, 20.03], [7.74, 9.28, 19.97], [9.75, 4.89, 28.93], [0.97, 7.82, 29.19], [0.97, 7.82, 26.02], [9.75, 4.89, 25.94], [9.75, 4.89, 22.96], [0.95, 7.8, 23.01], [0.47, 7.71, 20.03], [9.76, 4.89, 19.97], [3.89, 6.84, 28.93], [4.87, 0.01, 29.19], [4.87, 0.01, 26.02], [3.9, 6.84, 25.94], [3.85, 6.82, 22.88], [4.87, 0.01, 22.95], [4.87, 0.0, 19.83], [3.48, 6.65, 19.48], [5.85, 2.94, 28.93], [6.83, 5.87, 29.19], [6.83, 5.87, 26.02], [5.85, 2.94, 25.94], [5.89, 2.96, 22.88], [6.8, 5.91, 22.83], [6.64, 6.35, 19.69], [6.28, 3.12, 19.48], [1.94, 0.99, 28.93], [2.92, 3.91, 29.19], [2.92, 3.91, 26.02], [1.94, 0.99, 25.94], [1.97, 0.94, 22.96], [2.95, 3.88, 22.83], [3.12, 3.42, 19.69], [2.0, 0.5, 19.97]], "largest_force_eV_per_A": 0.028}, "notes_on_the_results": {"warnings": ["ErSb has few states at its Fermi level, which its faces, strain or doping can therefore move, and it's calculated without spin–orbit coupling."]}, "run_times": ["structure search with the learned potential PET-MAD and D3 (112 atoms): 140 s on 16 vCPUs (AMD EPYC).", "r²SCAN+rVV10 relaxation of a slab in our DFT code (112 atoms): 648 s on 16 vCPUs (AMD EPYC).", "r²SCAN+rVV10 single point of a slab in our DFT code, 2 runs (112 atoms): 829 to 900 s each on 60 vCPUs (Intel Xeon).", "r²SCAN+rVV10 relaxation of a slab in our DFT code, 4 runs (40 to 112 atoms): 31 to 312 s each on 16 vCPUs (AMD EPYC, Intel Xeon).", "r²SCAN+rVV10 single point of a slab in our DFT code, 3 runs (40 to 72 atoms): 112 to 265 s each on 16 vCPUs (AMD EPYC, Intel Xeon)."]}